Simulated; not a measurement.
{"formula": "Na2CaPbCl8", "space_group": "P2/m", "property": "effective masses", "method": {"name": "r²SCAN+rVV10 without spin–orbit coupling or phonons, as the bare bands' conductivity masses, averaged over each edge's carriers at 300 K", "program": "The DFT code and BoltzTraP2 26.3.1"}, "notes": ["A carrier's mass is the harmonic mean over directions.", "The distance to the next band is the least at one k-point, among the states within 0.1 eV of the edge.", "A density-of-states mass gives the effective density of states at 300 K, and can lie under the conductivity mass where a band isn't parabolic.", "Spin–orbit coupling on its heavy atoms can change the masses markedly.", "Coordinates of k are in the reciprocal axes of the conventional cell."], "caution": "Some of these results are doubtful; see the notes after them.", "values": {"electron_mass_mₑ": 1.3, "electron_masses_by_direction_mₑ": {"at 2° from [101]": 0.85, "along b": 1.4, "along [10−1]": 2.0}, "electron_density_of_states_mass_mₑ": 1.2, "effective_density_of_conduction_states_at_300_K_per_cm3": 3.3e+19, "conduction_bottom_at": "Γ", "distance_to_the_next_conduction_band_eV": 4.95, "hole_mass_mₑ": 10, "hole_masses_by_direction_mₑ": {"at 16° from the normal to the bc plane": 5.9, "at 16° from c": 10, "along b": 48}, "hole_density_of_states_mass_mₑ": 8.3, "effective_density_of_valence_states_at_300_K_per_cm3": 6e+20, "valence_top_at": "zone-boundary point k = (0.5, 0.5, 0)", "distance_to_the_next_valence_band_eV": 0.18}, "structure": {"cell": {"a": 6.132, "b": 8.146, "c": 6.411, "beta": 92.48}, "sites": [["Na", "2i", 0, 0.2418, 0], ["Ca", "1g", 0.5, 0, 0.5], ["Pb", "1h", 0.5, 0.5, 0.5], ["Cl", "2m", 0.2364, 0, 0.1695], ["Cl", "2n", 0.2579, 0.5, 0.1699], ["Cl", "4o", 0.2665, 0.2714, 0.6509]], "relaxed_in": "r²SCAN+rVV10", "starting_structure": "a calculated one from the Alexandria database"}, "ground_state": {"method": "r²SCAN+rVV10", "program": "dft", "energy_above_hull_meV_per_atom": 67, "magnetic_order": "none"}, "notes_on_the_results": {"notes": ["The gap of these bands, 1.03 eV, is well under HSE06's with spin–orbit coupling, 1.83, so their edges may be other states than the real ones, or have other shapes.", "The remaining notes are on the crystal's structure and ground state.", "At its size, the gap in r²SCAN+rVV10 is typically 20 to 40% too narrow, by our tests, and can be under half the real one."], "on_the_method": {"known_error": "We have no test on bands as narrow as its holes', whose masses depend strongly on the functional, and whose real carriers often hop as small polarons."}}, "run_times": {"this_property": ["r²SCAN+rVV10 single point with band energies, 5 runs (12 atoms, 36 k-points): from 6 s (bands at 199 k-points) to 46 s (bands at 320 k-points) on 16 vCPUs, summing to 77 s.", "BoltzTraP2, band interpolation and Boltzmann transport (12 atoms, 6 bands, 507 irreducible k-points): 5 s on 4 vCPUs (AMD EPYC).", "Together these used 21 vCPU-minutes."]}}